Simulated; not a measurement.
{"formula": "CaHPO4·2H2O", "space_group": "Cc", "property": "Seebeck coefficient against doping and temperature", "of": {"carriers": "electrons"}, "method": {"name": "Boltzmann equation at a constant relaxation time, on HSE06's bands with spin–orbit coupling, as our own script fitted them to its levels and r²SCAN's", "program": "The DFT code and BoltzTraP2 26.3.1", "known_error": "In our only tests with gaps over 1 eV in r²SCAN, on three oxides and TiCoSb, whose gaps reach 2.2 eV, it fell short of all 14 measured coefficients, typically by a third."}, "notes": ["BoltzTraP2 interpolated the bands from 140 k-points that symmetry leaves distinct, and misses further points near the edges by about 1 meV.", "Each mass is that of one parabolic band with as many electrons and the same conductivity or Seebeck coefficient.", "The values without an axis are for grains of all orientations side by side. In so low a symmetry the axes are the conductivity's principal ones, which are found anew at each doping and temperature.", "While one sign of carrier conducts, the coefficient depends on how the relaxation time changes with energy, and not on its length. The second set of values has scattering in proportion to the density of states, which in doped crystals missed measurements by more, nearly always falling short, and sometimes had the wrong sign.", "The highest power factor is sought among the dopings of 10¹⁷ to 10²¹ per cm³ that give the coefficient the carriers' own sign, and leave the Fermi level within 0.5 eV of the gap.", "Doping only moves the Fermi level in the static crystal's bands, which is crude at 10²¹ per cm³. Phonon drag and polarons are left out, and whether the crystal can be so doped or so heated isn't calculated.", "The remaining notes are on the crystal's structure and ground state.", "The gap in r²SCAN+rVV10 is typically 20 to 30% too narrow, by our tests."], "caution": "Some of these results are doubtful; see the notes after them.", "structure": {"cell": {"a": 6.279, "b": 15.057, "c": 5.773, "beta": 119.43}, "sites": [["Ca", "4a", 0, 0.171, 0], ["H", "4a", 0.0973, 0.4341, 0.0972], ["H", "4a", 0.2435, 0.0867, 0.5341], ["H", "4a", 0.2494, 0.0079, 0.3588], ["H", "4a", 0.2663, 0.4874, 0.753], ["H", "4a", 0.2919, 0.3296, 0.8895], ["P", "4a", 0.4823, 0.1771, 0.9857], ["O", "4a", 0.0731, 0.2822, 0.3099], ["O", "4a", 0.2199, 0.3683, 0.7276], ["O", "4a", 0.2475, 0.0732, 0.3688], ["O", "4a", 0.2622, 0.4482, 0.2377], ["O", "4a", 0.2879, 0.1059, 0.8517], ["O", "4a", 0.387, 0.2472, 0.1061]], "relaxed_in": "r²SCAN+rVV10", "starting_structure": "a measured one, of the deuterated compound, from the Crystallography Open Database"}, "values": {"net_doping_per_cm3": [1e+18, 1e+19, 1e+20, 1e+21], "seebeck_coefficient_microvolt_per_K": {"300 K": [-404, -214, -69, null], "600 K": [-494, -299, -125, null], "900 K": [-548, -351, -167, null]}, "seebeck_coefficient_with_scattering_by_density_of_states_microvolt_per_K": {"300 K": [-356, -171, -45, null], "600 K": [-446, -253, -89, null], "900 K": [-499, -303, -125, null]}, "seebeck_coefficient_by_axis_microvolt_per_K": {"best conducting": {"300 K": [-405, -214, -69, null], "600 K": [-495, -299, -125, null], "900 K": [-548, -351, -167, null]}, "second": {"300 K": [-404, -213, -68, null], "600 K": [-494, -299, -125, null], "900 K": [-548, -351, -167, null]}, "third": {"300 K": [-404, -213, -69, null], "600 K": [-494, -299, -124, null], "900 K": [-547, -351, -166, null]}}, "conductivity_over_relaxation_time_1e18_per_ohm_m_s": {"300 K": [0.056, 0.55, 5.4, null], "600 K": [0.054, 0.54, 5.3, null], "900 K": [0.053, 0.53, 5.2, null]}, "conductivity_over_relaxation_time_by_axis_1e18_per_ohm_m_s": {"best conducting": {"300 K": [0.059, 0.58, 5.7, null], "600 K": [0.057, 0.57, 5.6, null], "900 K": [0.056, 0.56, 5.5, null]}, "second": {"300 K": [0.055, 0.55, 5.3, null], "600 K": [0.054, 0.54, 5.3, null], "900 K": [0.053, 0.53, 5.2, null]}, "third": {"300 K": [0.053, 0.53, 5.1, null], "600 K": [0.052, 0.52, 5.0, null], "900 K": [0.051, 0.5, 4.9, null]}}, "fermi_level_above_the_conduction_band_bottom_eV": {"300 K": [-0.06, 0.01, 0.15, null], "600 K": [-0.17, -0.04, 0.14, null], "900 K": [-0.3, -0.12, 0.11, null]}, "conductivity_mass_in_electron_masses": {"300 K": [0.51, 0.51, 0.53, null], "600 K": [0.52, 0.52, 0.53, null], "900 K": [0.53, 0.53, 0.54, null]}, "seebeck_mass_in_electron_masses": {"300 K": [0.5, 0.5, 0.51, null], "600 K": [0.5, 0.5, 0.51, null], "900 K": [0.51, 0.51, 0.51, null]}, "highest_power_factor_over_relaxation_time_1e10_W_per_m_K2_s": {"300 K": 2.9, "600 K": 8.3, "900 K": 15}, "doping_at_that_power_factor_per_cm3": {"300 K": 3e+19, "600 K": 9e+19, "900 K": 2e+20}, "seebeck_coefficient_at_that_power_factor_microvolt_per_K": {"300 K": -130, "600 K": -132, "900 K": -135}, "gap_of_these_bands_eV": 7.41}, "ground_state": {"method": "r²SCAN+rVV10", "program": "dft", "energy_above_hull_meV_per_atom": 0, "magnetic_order": "none"}, "notes_on_the_results": {"notes": ["The bands are r²SCAN's, corrected by a fit to HSE06's own levels at 39 k-points. Near the edges the fit misses a point that is left out of it by about 2 meV, on average.", "The bands have a gap of 7.41 eV, against a gap of 6.24 eV in r²SCAN with spin–orbit coupling.", "Within 0.3 eV of their bottom, the conduction bands have minima at Γ (one valley).", "A null Seebeck coefficient at one doping is where the Fermi level would lie over 0.5 eV beyond the gap, which wasn't calculated."]}, "run_times": {"this_property": ["r²SCAN single point (26 atoms, 40 k-points): 12 s on 4 vCPUs (AMD EPYC).", "r²SCAN single point (26 atoms, 162 k-points): 13 s on 16 vCPUs (AMD EPYC).", "r²SCAN single point with band energies, 2 runs (26 atoms, 40 k-points): 7 s (bands at 38 k-points) and 18 s (bands at 112 k-points) on 16 vCPUs (AMD EPYC).", "r²SCAN+SOC single point with band energies, 4 runs (26 atoms, 40 k-points): from 17 s (bands at 9 k-points) to 54 s (bands at 78 k-points) on 16 vCPUs (AMD EPYC), summing to 2.3 min.", "Gaussian-process model of a hybrid's correction to the bands, 3 runs: 1 to 2 s each on 4 vCPUs (AMD EPYC), summing to 5 s.", "HSE06+SOC single point with band energies, 2 runs (26 atoms, 20 k-points, light settings): 89 s (bands at 12 k-points) and 2.7 min (bands at 18 k-points) on 16 vCPUs (AMD EPYC).", "BoltzTraP2, band interpolation and Boltzmann transport (26 atoms, 20 bands, 140 irreducible k-points): 10 s on 4 vCPUs (AMD EPYC).", "BoltzTraP2, band interpolation and search for valleys (26 atoms, 20 bands, 140 irreducible k-points): 4 s on 4 vCPUs (AMD EPYC).", "Together these used 1.9 vCPU-hours."]}}